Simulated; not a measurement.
{"formula": "Pd8BiTe2", "space_group": "C2/m", "property": "optical response and colour of a metal", "method": {"name": "r²SCAN", "program": "dft", "known_error": "In our tests on 21 metals, its reflectance near 633 nm missed the measured one by 4 percentage points in the median, but by 19 to 28 in copper, TiN and AuAl₂, and in an earlier test by 38 in VN."}, "notes": ["The spectrum is that of independent particles, without local fields or spin–orbit coupling. The free electrons' damping isn't calculated, but taken as 0.1 eV. The transitions between bands are smeared by 0.1 eV, and their lifetimes, which would smooth peaks and dips, are left out.", "A reflectance is a flat surface's at normal incidence, and the colour is that of its mirror reflection in daylight. They and ε are means over polarisations. The film is free-standing and has that mean ε, and the sunlight is AM1.5G. The sphere is far smaller than the wavelength, and a value for a range is a mean over photon energy.", "The lowest plasmon is taken as the first energy at which ε₁ rises through zero with an ε₂ under 2, or under 5 if that zero is sharp."], "values": {"unscreened_plasma_energy_of_free_electrons_eV": 3.46, "least_unscreened_plasma_energy_over_polarisations_eV": 2.89, "polarisation_of_plasmon_and_onset": "in the direction in which the crystal conducts best", "lowest_plasmon_eV": null, "interband_onset_eV": null, "reflectance_percent": {"450 nm": 51, "550 nm": 57, "633 nm": 58, "650 nm": 59}, "permittivity_at_633_nm": {"ε1": -4.9, "ε2": 18}, "interband_ε2": {"0.5 eV": 76, "0.75 eV": 63, "1 eV": 48, "1.25 eV": 36, "1.5 eV": 28, "2 eV": 18, "3 eV": 12, "5 eV": 6.0}, "plasmonic_quality_−ε1/ε2_at_633_nm": 0.27, "colour_CIELAB": {"L*": 80, "a*": 0, "b*": 5, "C*": 5}, "sunlight_absorbed_by_an_opaque_piece_percent": 38, "daylight_through_a_10_nm_film_percent": 26, "width_of_hyperbolic_range_eV": 0.0, "absorption_of_a_small_sphere_in_water_um2_per_um3": {"400 to 700 nm": 18, "700 to 1350 nm": 4.5}, "mean_interband_ε2_from_800_to_2500_nm": 49}, "structure": {"cell": {"a": 15.391, "b": 4.164, "c": 6.367, "beta": 108.33}, "sites": [["Pd", "4i", 0.0868, 0, 0.4592], ["Pd", "4i", 0.1816, 0, 0.9284], ["Pd", "4i", 0.3596, 0, 0.8001], ["Pd", "4i", 0.462, 0, 0.2654], ["Bi", "2a", 0, 0, 0], ["Te", "4i", 0.3055, 0, 0.342]], "relaxed_in": "r²SCAN", "starting_structure": "a calculated one from the Alexandria database"}, "ground_state": {"method": "r²SCAN", "program": "dft", "energy_above_hull_meV_per_atom": 19, "magnetic_order": "none"}, "notes_on_the_results": {"notes": ["The free electrons' plasma energy is 3.46 eV (3.7 at 44° from c, 3.7 along b and 2.9 at 26° from a). The plasmon is given for light polarised in the direction in which the crystal conducts best. That polarisation's ε₁ first rises through zero at 5.57 eV, but with an ε₂ of 5.4 that is too damped to count as a plasmon. That polarisation has no plasmon up to 24 eV.", "For light polarised in the direction in which the crystal conducts best, the ε₂ of the transitions between bands is already over 1 at 0.3 eV, the lowest energy that is looked at, so no onset is given.", "At 633 nm, by axis, ε is −11 + 18i nearly perpendicular to the ab plane, −3.1 + 17i along b and −1.0 + 19i at 6° from a. Depending on the polarisation, the reflectance runs from 54 to 66%, a contrast of 12 points.", "The absorption of a small sphere of it in water has no strong, clear peak between 0.5 and 5 eV, but rises to 67 μm² per μm³ by 5 eV. The sphere's plasmon needs ε₁ near −3.5 and a small ε₂.", "From 4.79 eV to 6.65 eV, ε₁ is negative for one polarisation and positive for another, and that is the widest of several such stretches. But to count as hyperbolic it has to be larger in size than ε₂ in both, and no such range is 0.05 eV wide. Within that stretch it comes nearest at 5.78 eV, where ε is −0.46 + 5.7i at 20° from c and 0.52 + 6.3i along b."]}, "run_times": {"this_property": ["r²SCAN single point with independent-particle optics (11 atoms, 360 k-points, 180-point k-mesh for the optics, 195 bands, k·p interpolation between the k-points): 67 s on 16 vCPUs (AMD EPYC)."]}}